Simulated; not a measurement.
{"conductor": "Ru (hcp)", "boundary": "(11-23)[1-100] symmetric tilt boundary", "disorientation_deg": 87, "guest": "Si", "series": ["The resistance that guests add to the (11-23)[1-100] symmetric tilt boundary of Ru (hcp)", "The resistance that Si adds to conductors' grain boundaries"], "method": "Landauer transmission at zero bias between two semi-infinite perfect crystals, from plane-wave PAW DFT in our DFT code, in r²SCAN, PBEsol and LAK (the meta-GGA of Lebeda, Aschebrock and Kümmel), all on one structure. The junction's potential comes from a slab of 101 atoms, with about 15 Å or more of each crystal, k-points that span 38 Å or more, a Gaussian smearing of 0.1 eV and no search for lower electronic states. Each crystal's potential comes from a bulk run of its own. The plane waves fade out smoothly around 450 eV in r²SCAN, 360 eV in PBEsol and 570 eV in LAK. The conductance per area, G, is averaged over the electrons' energies at 300 K, with the atoms at rest, and is summed over 501 inequivalent k-points in r²SCAN, which the program refined. With G₁ and G₂ the perfect crystals' ballistic conductances, the specific resistance is 1/G − (1/G₁ + 1/G₂)/2, a formula that takes the arriving electrons' directions to be randomised. 1 fΩ m² is 10⁻¹⁵ Ω m². Those sizes and methods are of the cell with 3.63 guests per nm². The clean boundary has the same cutoffs, in its own repeat.", "structure_found_by": "The clean boundary is flat, ordered and at 0 K. 1,621 trials on interatomic potentials, ranked by the learned potential PET-MAD, proposed its forms. r²SCAN relaxed the best in a periodic bicrystal, whose boundaries are about 13 Å apart, and this is the lowest that ended soundly, or the simplest that ties with it. It was then set between two perfect crystals at r²SCAN's lattice, which were held at the offset of that bicrystal's grains, and r²SCAN relaxed the 19 Å between them again, in a slab with about 7 Å or more of each. At 1.21 guests per nm², a learned potential proposed the guest's sites, r²SCAN relaxed 7 of them, and the lowest sound one was taken. Each denser cell starts from that site in a smaller repeat, with no new search, so it needn't be the lowest form at its coverage, and whether it would form wasn't calculated. Every cell was relaxed as a bicrystal with guests at one of its two boundaries, whose grains could part and slide, and then between perfect crystals as the clean one was. The guests are an ordered array, and not a random one. The dilute guest had no moment over 0.1 μB, so no cell has spin.", "tests": "On 15 ordered grain boundaries in 11 conductors, 25 Å of each crystal in the slab changed the resistance by at most 0.5%. Relaxing a region about 10 Å thicker around each of those boundaries changed its resistance by at most 2%. As a second code, SIESTA with TBtrans repeated 200 of our smaller ordered boundaries in PBEsol, on the same structures and by the same formula. Of those, 95 had a guest, and 183 were drawn at random. It gave no result on 2 more. Our DFT code's whole resistance differed from SIESTA's by a median 1.3%, and by at most 20%. In seven null tests, in which the guest was the host's own atom in a shaken supercell, the resistance came within 1.5% of the clean boundary's, and our margin for a real change is twice that. Without the refined run, what the guests add in the main method moved by a median 0.2% of the clean boundary's resistance, and by at most 3%, in 51 cells of 19 cases. A null test at copper's coherent twin was then 3.6% off, so without that run the margin is 7% at a boundary that reflects under a tenth.", "lab_check": "We found no usable measurement of what a known amount of an impurity adds to a boundary's resistance. On elemental metals' clean boundaries this method missed its lab check, as in earlier studies, since real polycrystals resisted up to several times as much.", "the_dilute_site": {"about": "In r²SCAN, PBEsol and RPBE, on r²SCAN's structures, scaled to each method's lattice, at a fixed length and at 0 K. A negative energy favours the boundary over the guest's lowest site in the bulk. In 20 tests, twice the area moved such an energy by about 0.04 eV on average (3 to 6% of the mean size), and by 0.2 eV at most. The lab check above isn't of these energies.", "sort": "in place of Ru", "distance_from_the_boundary's_plane_A": 0.75, "segregation_energy_eV": {"r²SCAN": -1.02, "PBEsol": -1.06, "RPBE": -0.97}}, "by_coverage": [{"guests_per_nm2": 1.21, "guests'_spacing_along_their_rows_and_between_those_A": [9.2, 9.0], "doubts": ["Some of these results are doubtful; see the notes after them."], "results": {"r²SCAN": {"specific_resistance_fOhm_m2": 0.67, "conductance_per_fOhm_m2": 0.8038, "perfect_crystal's_ballistic_conductance_per_fOhm_m2": 1.74, "percent_of_channels_reflected": 53.9, "program's_estimate_of_the_k_sum's_error_in_the_conductance_percent": 0.7}, "PBEsol": {"specific_resistance_fOhm_m2": 0.67, "conductance_per_fOhm_m2": 0.8011, "perfect_crystal's_ballistic_conductance_per_fOhm_m2": 1.73, "percent_of_channels_reflected": 53.7, "program's_estimate_of_the_k_sum's_error_in_the_conductance_percent": 0.8}, "LAK": {"specific_resistance_fOhm_m2": 0.679, "conductance_per_fOhm_m2": 0.7998, "perfect_crystal's_ballistic_conductance_per_fOhm_m2": 1.75, "percent_of_channels_reflected": 54.3, "program's_estimate_of_the_k_sum's_error_in_the_conductance_percent": 0.8}}, "clean_boundary's_specific_resistance_fOhm_m2": {"r²SCAN": 0.649, "PBEsol": 0.648, "LAK": 0.657}, "added_resistance_fOhm_m2": {"r²SCAN": 0.021, "PBEsol": 0.022, "LAK": 0.022}, "added_as_percent_of_the_clean": {"r²SCAN": 3, "PBEsol": 3, "LAK": 3}, "agreement": "All 3 methods with a value have it raise the resistance, by 3%.", "in_r²SCAN": {"guest's_neighbours_within_1.25_times_its_shortest_bonds_A": {"Ru": [2.45, 2.46, 2.47, 2.52, 2.53, 2.61, 2.65, 2.73, 2.85, 2.86]}, "widening_over_the_clean_boundary_A": -0.02, "grains'_slide_from_the_start_A": 0.21, "largest_change_in_a_distance_under_3.5_A_from_the_start_A": 0.18, "guest's_Bader_charge_e": 0.52}, "notes_on_the_results": {"doubts": ["In r²SCAN and PBEsol and LAK this cell or the clean one lacks the second, refined self-consistent run, so their difference is less sure.", "In the transmission's longer slab r²SCAN leaves a force of 0.13 eV/Å on a relaxed atom."]}}, {"guests_per_nm2": 3.63, "guests'_spacing_along_their_rows_and_between_those_A": [4.7, 5.9], "doubts": ["Some of these results are doubtful; see the notes after them."], "results": {"r²SCAN": {"specific_resistance_fOhm_m2": 0.819, "conductance_per_fOhm_m2": 0.7178, "perfect_crystal's_ballistic_conductance_per_fOhm_m2": 1.74, "percent_of_channels_reflected": 58.8, "program's_estimate_of_the_k_sum's_error_in_the_conductance_percent": 0.8}, "PBEsol": {"specific_resistance_fOhm_m2": 0.82, "conductance_per_fOhm_m2": 0.7157, "perfect_crystal's_ballistic_conductance_per_fOhm_m2": 1.73, "percent_of_channels_reflected": 58.7, "program's_estimate_of_the_k_sum's_error_in_the_conductance_percent": 0.8}, "LAK": {"specific_resistance_fOhm_m2": 0.825, "conductance_per_fOhm_m2": 0.7154, "perfect_crystal's_ballistic_conductance_per_fOhm_m2": 1.75, "percent_of_channels_reflected": 59.0, "program's_estimate_of_the_k_sum's_error_in_the_conductance_percent": 0.8}}, "clean_boundary's_specific_resistance_fOhm_m2": {"r²SCAN": 0.649, "PBEsol": 0.648, "LAK": 0.657}, "added_resistance_fOhm_m2": {"r²SCAN": 0.169, "PBEsol": 0.172, "LAK": 0.168}, "added_as_percent_of_the_clean": {"r²SCAN": 26, "PBEsol": 27, "LAK": 26}, "agreement": "All 3 methods with a value have it raise the resistance, by 26% to 27%.", "in_r²SCAN": {"guest's_neighbours_within_1.25_times_its_shortest_bonds_A": {"Ru": [2.32, 2.4, 2.42, 2.47, 2.49, 2.52, 2.6, 2.63, 2.8]}, "widening_over_the_clean_boundary_A": -0.1, "grains'_slide_from_the_start_A": 0.61, "largest_change_in_a_distance_under_3.5_A_from_the_start_A": 0.49, "guest's_Bader_charge_e": 0.72}, "notes_on_the_results": {"doubts": ["From its start at the searched site the grains slid by 0.6 Å, and neighbours' distances changed by up to 0.5 Å. So the boundary has changed its form, and the added resistance includes that.", "In r²SCAN and PBEsol and LAK this cell or the clean one lacks the second, refined self-consistent run, so their difference is less sure.", "In the transmission's longer slab r²SCAN leaves a force of 0.13 eV/Å on a relaxed atom."]}}], "the_boundary": {"about": "In r²SCAN, for the clean boundary in the periodic bicrystal. A bond joins atoms within 3.24 Å. An atom is disturbed if its neighbours lie, as a root mean square, over a tenth of the shortest bond from their places in either grain.", "lattice_constants_A": [2.704, 2.704, 4.262], "energy_J_m2": 1.886, "excess_volume_A3_per_A2": 0.29, "repeat's_area_A2": 27.6, "the_boundary's_plane_is": "no mirror or glide plane", "disturbed_atoms_per_nm2": 32.7, "net_bonds_missing_per_nm2": 7.3, "shortest_distances_A": {"bicrystal": {"Ru–Ru": 2.43}, "bulk": {"Ru–Ru": 2.64}}}, "structure_at_3.63_guests_per_nm2": {"guest's_place_among_the_atoms_between_counted_from_0": 18, "repeat_in_the_plane_A": [[4.6836, 0.0, 0.0], [-2.3418, 5.8839, 0.0]], "lower_crystal": {"fills_the_heights_below_A": 3.33, "vectors_A": [[4.6836, 0.0, 0.0], [2.3418, 5.8839, 0.0], [2.3418, 0.9321, 0.9794]], "atoms_A": [["Ru", 2.167, 1.527, 5.044], ["Ru", 3.728, -0.017, 6.513]]}, "atoms_between_A": [["Ru", -0.955, 3.069, 3.579], ["Ru", -0.178, 0.599, 4.062], ["Ru", 1.385, 4.007, 4.558], ["Ru", 2.169, 1.538, 5.036], ["Ru", -0.959, 4.945, 5.526], ["Ru", -0.179, 2.462, 6.019], ["Ru", 1.386, 5.873, 6.518], ["Ru", 2.165, 3.394, 7.014], ["Ru", 1.374, 0.915, 7.478], ["Ru", -0.181, 4.322, 7.978], ["Ru", 3.741, 1.863, 8.455], ["Ru", 2.156, 5.257, 8.99], ["Ru", 1.377, 2.781, 9.465], ["Ru", 2.203, 0.306, 9.897], ["Ru", -0.986, 3.711, 10.431], ["Ru", -0.229, 1.289, 10.949], ["Ru", 1.427, 4.613, 11.485], ["Ru", 2.204, 2.112, 11.799], ["Si", -1.14, 5.576, 12.075], ["Ru", -0.257, 3.316, 13.0], ["Ru", 2.905, 0.129, 13.592], ["Ru", 2.001, 2.564, 14.165], ["Ru", -1.812, 5.041, 14.448], ["Ru", -0.255, 1.652, 15.028], ["Ru", 0.487, 4.112, 15.48], ["Ru", 2.046, 0.702, 16.006], ["Ru", 2.866, 3.202, 16.516], ["Ru", 2.067, 5.655, 16.962], ["Ru", 0.503, 2.262, 17.478], ["Ru", -0.266, 4.733, 17.967], ["Ru", 2.854, 1.313, 18.438], ["Ru", 2.064, 3.797, 18.939], ["Ru", 0.508, 0.399, 19.426], ["Ru", -0.272, 2.87, 19.923], ["Ru", 0.507, 5.346, 20.415], ["Ru", 2.068, 1.942, 20.903], ["Ru", 2.851, 4.41, 21.385], ["Ru", -0.273, 1.002, 21.872], ["Ru", 0.506, 3.476, 22.365]], "upper_crystal": {"fills_the_heights_above_A": 22.612, "vectors_A": [[-4.6836, 0.0, 0.0], [-2.3418, -5.8839, 0.0], [-2.3418, -0.9321, 0.9794]], "atoms_A": [["Ru", 2.068, -1.156, 17.96], ["Ru", 0.506, 0.388, 19.429]]}}, "run_times": ["r²SCAN relaxation between two leads, in our DFT code (67 atoms): 12 s on one H200.", "r²SCAN relaxation of a bicrystal and its third vector, in our DFT code (156 atoms): 28 s on one H100.", "r²SCAN relaxation of a bicrystal and its third vector, in our DFT code (156 atoms): 115 s on 32 vCPUs (Intel Xeon).", "r²SCAN relaxation between two leads, in our DFT code, 2 runs (67 to 201 atoms): 12 to 28 s each on one H100.", "r²SCAN transmission in our DFT code, 2 runs (101 to 303 atoms): 78 to 451 s each on one H100.", "PBEsol transmission in our DFT code, 2 runs (101 to 303 atoms): 127 to 410 s each on one H100.", "LAK transmission in our DFT code, 2 runs (101 to 303 atoms): 144 to 590 s each on one H100.", "r²SCAN transmission in our DFT code (101 atoms): 678 s on 32 vCPUs (AMD EPYC).", "PBEsol transmission in our DFT code (101 atoms): 894 s on 32 vCPUs (Intel Xeon).", "LAK transmission in our DFT code (101 atoms): 980 s on 32 vCPUs (AMD EPYC).", "r²SCAN relaxation of a bicrystal and its third vector, in our DFT code, 2 runs (52 atoms): 75 to 145 s each on 16 vCPUs (AMD EPYC, Intel Xeon 6975P-C)."]}